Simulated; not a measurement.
{"step": "Sc(acac)3* → Sc(CH3C(O)CHC(CH2)O)(acac)2* + H*", "abbreviations": {"acac": "acetylacetonate, C5H7O2"}, "face": "ScSi(010)", "about": "Part of a network of reactions for the thermal atomic layer deposition of ScSi on itself. The slab was cut from the crystal at rev-vdW-DF2's lattice (a = 3.975, b = 9.870, c = 3.658 Å), and is 7.6 Å thick, with its lowest 50% of atoms held and Sc and Si outermost. In rev-vdW-DF2 it had the lowest surface energy of 26 endings of 9 low-index faces that aren't polar, each in its smallest cell, at chemical potentials midway between those of the film's equilibria with its two neighbouring solids. In rev-vdW-DF2's tests of this slab with Cl, CO and an adatom, a finer k-mesh than the energies' moved an energy of adsorption by up to 0.01 eV (0.6%), a wider cell (where the site was the same) by 0.007 eV (0.3%), and more held layers by 0.02 eV (1.1%), where the percentages are of those energies' mean size. Its low work function can bring the program's warning of density in the vacuum, but 7.5 Å more vacuum moved the energies of HN(CH₃)₂, CH₃ and Br by at most 0.001 eV (0.1% of their binding).", "method": "Plane-wave PAW DFT in our DFT code. rev-vdW-DF2 made the structures and vibrations, from starts that learned potentials proposed, and r²SCAN+rVV10, optB88-vdW and RPBE are single points on those structures. optB88-vdW is close kin to rev-vdW-DF2, so their agreement shows little, and RPBE has no dispersion, so it binds large fragments too weakly. A star marks what is adsorbed. Each fragment is alone in its cell on a clean face, where a film that grows is crowded and rough. Energies are electronic, with no zero-point energy unless they say so. The slab is Sc44Si44, with its lowest 44 atoms held, in a cell of 1.60 nm² by 27.5 Å, with a dipole correction. Its k-mesh is 2×2 shifted for structures and 2×2 shifted for energies, which are extrapolated from a Gaussian smearing of 0.2 eV. Each energy had a search for lower electronic states. rev-vdW-DF2's also tested for a magnet, and the other methods have spin only where it found one. Wavenumbers are with the slab held still, so by the reduced mass the stretch of a bond to one of its atoms is too low, by up to about half where that atom is much the lighter. Reactants and products are each at their lowest found, and apart, from runs that aren't among those timed here. For a metal complex that any cycle doses, a whole silane, H2, O2, O3 and N2O, that is only among the forms in which it lands from the gas. Free molecules and solids were relaxed in rev-vdW-DF2 too, in cells and meshes of their own, and each method has one cutoff for them and the slab. Atoms count as bonded within 1.22 times the sum of their covalent radii plus 0.1 Å, and hollows of different stacking aren't told apart.", "search": "The learned potential PET-MAD began 18 scans and 40 guesses with the bonds half made, and refined the lowest, which it also tried at 24 other places. Another learned potential climbed from 32 copies of the lowest tops. DFT tried 4 of the lowest paths, and a lower one may exist. Moves between sites and conformers are taken to be faster than the step. One calculator jumped between all these structures, which is the likely cause of any warning on its trajectory's energy.", "known_errors": ["Against 15 barriers of small molecules on Ru, Rh, Ir and NiAl, derived from measurements (three are those of functionals that match molecular beams, one of them RPBE), the mean absolute error was 0.41 eV (46% of the mean size) in rev-vdW-DF2, 0.50 (55%) in r²SCAN+rVV10, 0.35 (39%) in optB88-vdW and 0.16 (18%) in RPBE. On average rev-vdW-DF2 put the 7 from the gas 0.56 eV (77%) too low, the 5 splittings on the surface 0.29 eV (31%) too low and the 3 recombinations 0.28 eV (22%) too high. In rev-vdW-DF2, 29 differences between them of over 0.2 eV (0.87 on average) were 58% off, and 86% had the right sign. So rev-vdW-DF2 missed our pass mark (0.2 eV and 25%, with differences under 50% off and 85% right in sign). RPBE met it. Trends between faces are barely tested. No measured case had a halogen, a precursor or a large ligand, or was on Mo or a silicide.", "In all 26 whole reactions that were checked against tabulated enthalpies (of metal halides, carbonyls and RuO₄), all four methods put the way from the gaseous precursor to the film too far uphill, by a mean 1.6 to 1.9 eV a molecule (47% to 57% of the mean size). Their spread doesn't show this error, and how it's shared among the steps is unknown.", "A random 162 steps were searched again on PET-MAD alone, about three times as hard and from another seed. In rev-vdW-DF2 its top was over 0.1 eV lower (about 14% of a typical barrier) in 24, and that much higher in 11. Only 10 of the lower ones were converged saddles that lead to the products, and those were at most 0.5 eV lower.", "As a test of the program alone, VASP made r²SCAN+rVV10 single points on the same structures for 1099 steps of smaller fragments without spin. Its barriers differed from our DFT code's by a mean 0.004 eV (0.6% of their mean size), and by at most 0.03."], "outcome": "The top is a saddle that was converged on DFT's forces, with a negative curvature along its mode. DFT relaxations from its two sides gave the structures before and after it. Those could stop at 0.05 eV/Å, so either may be a shelf and no true minimum.", "top_above_the_reactants_eV": {"rev-vdW-DF2": 0.74, "r²SCAN+rVV10": 0.74, "optB88-vdW": 0.76, "RPBE": 0.88, "range": "0.14 eV, 18% of their mean size (0.02 eV without RPBE)"}, "top_above_the_free_molecule_eV": {"rev-vdW-DF2": -4.68, "r²SCAN+rVV10": -4.87, "optB88-vdW": -5.08, "RPBE": -1.32, "range": "3.76 eV, 94% of their mean size (0.40 eV without RPBE)", "signs": "agree"}, "reaction_energy_eV": {"rev-vdW-DF2": -0.34, "r²SCAN+rVV10": -0.44, "optB88-vdW": -0.41, "RPBE": -0.27, "range": "0.17 eV, 47% of their mean size (0.10 eV without RPBE)", "signs": "agree"}, "rates": {"about": "By transition-state theory, at kT/h over the highest in free energy of the top and the two sides, with no tunnelling, diffusion or count of equivalent paths. Where two fragments meet, a constant is per site, and is to be multiplied by both coverages. The adsorbate's atoms vibrate harmonically on a rigid slab, with imaginary modes and those under 50 cm⁻¹ raised to that, which understates the entropy of what is loosely bound.", "°C": [200, 300, 400], "forward": {"rev-vdW-DF2_zero_point_change_to_the_top_eV": -0.17, "rev-vdW-DF2_prefactor_over_the_top_at_300_°C_per_s": "9.7e+12", "log10_rate_constant_per_s": {"rev-vdW-DF2": [6.8, 7.9, 8.8], "r²SCAN+rVV10": [6.8, 8.0, 8.8], "optB88-vdW": [6.6, 7.7, 8.6], "RPBE": [5.3, 6.7, 7.7], "range": [1.5, 1.3, 1.1], "range_without_RPBE": [0.2, 0.3, 0.2]}}, "backward": {"rev-vdW-DF2_zero_point_change_to_the_top_eV": -0.03, "rev-vdW-DF2_prefactor_over_the_top_at_300_°C_per_s": "9.7e+12", "log10_rate_constant_per_s": {"rev-vdW-DF2": [1.8, 3.8, 5.2], "r²SCAN+rVV10": [0.7, 2.9, 4.4], "optB88-vdW": [0.8, 2.9, 4.5], "RPBE": [1.0, 3.2, 4.7], "range": [1.1, 0.9, 0.8], "range_without_RPBE": [1.1, 0.9, 0.8]}}, "from_the_gas": {"about": "Of an ideal gas that is trapped at every collision, and then either leaves or takes this step, on 15 sites a nm².", "collisions_per_site_and_s_at_10_Pa": [4400.0, 4000.0, 3700.0], "log10_chance_per_collision": {"rev-vdW-DF2": [0.0, 0.0, 0.0], "r²SCAN+rVV10": [0.0, 0.0, 0.0], "optB88-vdW": [0.0, 0.0, 0.0], "RPBE": [0.0, 0.0, 0.0], "range": [0.0, 0.0, 0.0], "range_without_RPBE": [0.0, 0.0, 0.0]}}}, "in_rev-vdW-DF2": {"apart": {"Sc(acac)3*": "Sc to 4 Sc and 1 Si; O to 1 Sc (×5); C to 1 Sc (×3); C to 2 Sc", "Sc(CH3C(O)CHC(CH2)O)(acac)2*": "Sc to 4 Sc and 1 Si; C to 1 Sc (×3); O to 1 Sc (×5)", "H*": "H to 2 Sc"}, "along_the_path": {"before": {"eV_against_the_top_on_the_structures_mesh": -0.75, "parting_C2–H5_Å": 1.12, "bonded": "Sc to 4 Sc and 1 Si; O to 1 Sc (×5); C to 1 Sc (×2)"}, "top": {"eV_against_the_top_on_the_structures_mesh": 0.0, "parting_C2–H5_Å": 1.7, "bonded": "Sc to 4 Sc and 1 Si; C to 1 Sc (×3); H to 1 Sc; H to 1 Sc and 1 Si; O to 1 Sc (×5)"}, "after": {"eV_against_the_top_on_the_structures_mesh": -0.5, "parting_C2–H5_Å": 2.85, "bonded": "Sc to 4 Sc and 1 Si; C to 1 Sc (×3); H to 2 Sc and 1 Si; O to 1 Sc (×5)"}}, "at_the_top": {"bonds_to_the_slab_Å": {"Sc1–Si(s)": [2.81], "Sc1–Sc(s)": [3.38, 3.43, 3.46, 3.49], "C2–Sc(s)": [2.53], "H3–Sc(s)": [2.28], "H5–Si(s)": [1.8], "H5–Sc(s)": [2.02], "O7–Sc(s)": [2.12], "C20–Sc(s)": [2.72], "O21–Sc(s)": [2.12], "C24–Sc(s)": [2.46], "O29–Sc(s)": [2.12], "O35–Sc(s)": [2.03], "O43–Sc(s)": [2.07]}, "own_bonds_Å": {"C2–C6": 1.43, "Sc1–O7": 2.25, "C6–O7": 1.34, "C6–C8": 1.42, "C8–C10": 1.39, "C10–C11": 1.5, "Sc1–O15": 2.03, "C10–O15": 1.3, "C16–C20": 1.51, "Sc1–O21": 2.09, "C20–O21": 1.39, "C20–C22": 1.38, "C22–C24": 1.43, "C24–C25": 1.51, "Sc1–O29": 2.03, "C24–O29": 1.41, "C30–C34": 1.5, "C34–O35": 1.29, "C34–C36": 1.41, "C36–C38": 1.4, "C38–C39": 1.5, "Sc1–O43": 2.3, "C38–O43": 1.33}, "bader_charge_e": -2.52, "bader_charges_e": {"Sc1": 1.94, "C2": -0.24, "C6": 0.61, "O7": -1.24, "C8": -0.03, "C10": 0.71, "C11": 0.02, "O15": -1.19, "C16": 0.03, "C20": 0.37, "O21": -1.22, "C22": -0.04, "C24": 0.26, "C25": 0.04, "O29": -1.2, "C30": 0.01, "C34": 0.73, "O35": -1.22, "C36": -0.04, "C38": 0.62, "C39": 0.01, "O43": -1.24}, "work_function_eV": {"clean": 2.94, "with_it": 3.07}, "d_band_centre_of_the_bonded_atoms_when_clean_eV": 1.38, "largest_move_of_a_slab_atom_Å": 0.25, "wavenumbers_cm-1": "912i 47 55 58 65 76 84 93 96 101 111 112 120 128 136 144 157 162 171 191 194 194 203 211 215 224 231 246 255 267 278 287 296 314 330 337 355 365 393 421 430 437 450 477 486 489 507 542 551 565 587 619 637 646 685 741 778 793 805 827 856 880 895 917 925 945 953 988 991 993 1002 1004 1008 1013 1018 1022 1064 1066 1162 1168 1171 1219 1228 1238 1281 1297 1313 1332 1338 1342 1347 1349 1356 1371 1388 1407 1409 1410 1412 1414 1418 1428 1432 1438 1444 1462 1506 1518 1529 2785 2869 2888 2907 2910 2932 2942 2945 2958 2961 2980 2991 2992 3032 3033 3034 3038 3041 3083 3098", "structure_Å": "Sc1 0.00 0.00 2.29; C2 -4.32 -1.14 2.33; H3 -4.84 -0.27 1.89; H4 -4.95 -1.74 3.00; H5 -3.69 -2.03 1.02; C6 -3.04 -0.77 2.87; O7 -2.25 0.00 2.11; C8 -2.62 -1.25 4.13; H9 -3.36 -1.83 4.69; C10 -1.42 -0.98 4.78; C11 -1.18 -1.45 6.18; H12 -0.28 -2.09 6.21; H13 -0.98 -0.59 6.83; H14 -2.03 -2.02 6.58; O15 -0.43 -0.31 4.24; C16 4.19 0.06 3.36; H17 4.66 -0.72 2.73; H18 3.88 -0.43 4.30; H19 4.96 0.81 3.61; C20 3.00 0.70 2.69; O21 2.08 -0.22 2.20; C22 2.70 2.04 2.82; H23 3.51 2.65 3.24; C24 1.51 2.76 2.49; C25 1.20 4.01 3.29; H26 2.10 4.63 3.41; H27 0.43 4.62 2.79; H28 0.82 3.75 4.29; O29 0.36 2.00 2.22; C30 -2.52 -5.83 3.83; H31 -2.70 -6.68 3.15; H32 -1.94 -6.17 4.70; H33 -3.51 -5.48 4.17; C34 -1.84 -4.72 3.07; O35 -2.49 -4.27 2.04; C36 -0.57 -4.27 3.48; H37 -0.13 -4.84 4.30; C38 0.22 -3.20 3.05; C39 1.56 -2.98 3.67; H40 1.82 -3.78 4.37; H41 2.33 -2.92 2.88; H42 1.58 -2.01 4.20; O43 -0.16 -2.29 2.15; Si(s) 0.12 0.06 -0.52; Sc(s) 0.53 2.73 0.24; Sc(s) 2.78 -0.40 0.21; Sc(s) -2.50 0.61 0.10; Sc(s) -0.21 -2.64 0.11; Sc(s) -5.42 -1.54 0.09; Si(s) -2.82 -2.06 -0.56; Sc(s) -3.09 -4.71 0.16"}}, "notes": ["Whatever has over nine atoms other than H is in a wider cell than the rest. Each energy is taken against its own cell's clean slab."], "run_times": ["a search for a fragment's poses with the learned potential PET-MAD (131 atoms): 4,045 s on 16 vCPUs (AMD EPYC).", "a search for a step's saddles with the learned potential PET-MAD (131 atoms): 2,941 s on 16 vCPUs (AMD EPYC).", "rev-vdW-DF2 search for a saddle and its ends in our DFT code, with the learned potential PET-MAD choosing the steps, 2 runs (131 atoms): 753 to 1,525 s each on 16 vCPUs (AMD EPYC).", "rev-vdW-DF2 relaxation of a slab in our DFT code (88 atoms): 95 s on 16 vCPUs (Intel Xeon).", "rev-vdW-DF2 single point on a slab in our DFT code, with a search for lower electronic states, 3 runs (88 to 131 atoms): 34 to 976 s each on 16 vCPUs (AMD EPYC, Intel Xeon).", "r²SCAN+rVV10 single point on a slab in our DFT code, with a search for lower electronic states, 2 runs (88 to 131 atoms): 173 to 555 s each on 16 vCPUs (Intel Xeon).", "optB88-vdW single point on a slab in our DFT code, with a search for lower electronic states, 2 runs (88 to 131 atoms): 49 to 111 s each on 16 vCPUs (AMD EPYC, Intel Xeon).", "RPBE single point on a slab in our DFT code, with a search for lower electronic states, 2 runs (88 to 131 atoms): 47 to 48 s each on 16 vCPUs (AMD EPYC, Intel Xeon).", "searches for saddles and their ends with a learned potential, and not DFT (131 atoms): 31 s on one shared H100.", "rev-vdW-DF2 force constants of an adsorbate by finite differences in our DFT code, 8 runs (131 atoms): 602 to 3,457 s each on 16 vCPUs (AMD EPYC, Intel Xeon)."]}